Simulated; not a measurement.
{"fragment": "RhHCl2", "formula": "RhHCl2", "face": "Rh(111)", "about": "Part of a network of reactions for the thermal atomic layer deposition of Rh on itself. The slab was cut from the crystal at rev-vdW-DF2's lattice (a = 3.811 Å), and is 6.6 Å thick, with its lowest 50% of atoms held. In rev-vdW-DF2's tests of this slab with Cl, CO and an adatom, a finer k-mesh than the energies' moved an energy of adsorption by up to 0.01 eV (0.6%), a wider cell (where the site was the same) by 0.04 eV (2.1%), and more held layers by 0.06 eV (3.0%), where the percentages are of those energies' mean size. The clean slab has no moment in rev-vdW-DF2, but r²SCAN+rVV10 has a magnetic state that is 3 meV an atom lower, which isn't used.", "method": "Plane-wave PAW DFT. rev-vdW-DF2 made the structures and vibrations, from starts that learned potentials proposed, and r²SCAN+rVV10, optB88-vdW and RPBE are single points on those structures. optB88-vdW is close kin to rev-vdW-DF2, so their agreement shows little, and RPBE has no dispersion, so it binds large fragments too weakly. A star marks what is adsorbed. Each fragment is alone in its cell on a clean face, where a film that grows is crowded and rough. Energies are electronic, with no zero-point energy unless they say so. The slab is Rh64, with its lowest 32 atoms held, in a cell of 1.01 nm² by 25 Å, with a dipole correction. Its k-mesh is 2×2 shifted for structures and 3×3 shifted for energies, which are extrapolated from a Gaussian smearing of 0.2 eV. Each energy had a search for lower electronic states. rev-vdW-DF2's also tested for a magnet, and the other methods have spin only where it found one. Free molecules and solids were relaxed in rev-vdW-DF2 too, in cells and meshes of their own, and each method has one cutoff for them and the slab. Atoms count as bonded within 1.22 times the sum of their covalent radii plus 0.1 Å, and hollows of different stacking aren't told apart. Wavenumbers are with the slab held still, so by the reduced mass the stretch of a bond to one of its atoms is too low, by up to about half where that atom is much the lighter.", "search": "The learned potential PET-MAD relaxed 112 starts, which were made by docking it at random sites. It then tried 64 changes to the lowest. Another learned potential relaxed 144 more starts. DFT relaxed 5 of the proposed structures.", "known_errors": ["Against 9 binding energies of H, O and small molecules on Ru, Rh and Ir, derived from measurements, the mean absolute error was 0.33 eV (29% of the mean size) in rev-vdW-DF2, 0.49 (43%) in r²SCAN+rVV10, 0.33 (29%) in optB88-vdW and 0.29 (25%) in RPBE. In rev-vdW-DF2, all of them were too strong. RPBE's error is mostly that of NH₃ and two alkanes, which it binds too weakly or not at all. In rev-vdW-DF2, 7 differences between them of over 0.2 eV (0.61 on average) were 25% off, and 100% had the right sign. So rev-vdW-DF2 missed our pass mark (0.2 eV and 25%, with differences under 50% off and 85% right in sign). Trends between faces are barely tested. No measured case had a halogen, a precursor or a large ligand, or was on Mo or a compound.", "In all 26 whole reactions that were checked against tabulated enthalpies (of metal halides, carbonyls and RuO₄), all four methods put the way from the gaseous precursor to the film too far uphill, by a mean 1.6 to 1.9 eV a molecule (47% to 57% of the mean size). Their spread doesn't show this error, and how it's shared among the steps is unknown.", "A random 75 early fragments were searched again, about three times as hard and from another seed. In rev-vdW-DF2 that found a state over 0.1 eV lower (3% of a mean formation energy) in 6 of them, by at most 0.8 eV. The larger ones among them had had about 50 to 65 starts on PET-MAD, where later ones have 112."], "first_starts_that_became_something_else_on_PET-MAD": {"RhHCl* + Cl*": 7}, "formation_energy_eV": {"reaction": "Rh(solid) + 2 HCl(g) → RhHCl2* + 0.5 H2(g)", "rev-vdW-DF2": -1.64, "r²SCAN+rVV10": -2.04, "optB88-vdW": -1.69, "RPBE": -0.66, "range": "1.38 eV, 92% of their mean size (0.40 eV without RPBE)", "signs": "agree"}, "in_rev-vdW-DF2": {"bonded": "Rh to 3 Rh; Cl to 1 Rh (×2); H to 2 Rh", "bonds_to_the_slab_Å": {"Rh1–Rh(s)": [2.5, 2.73, 2.74], "Cl2–Rh(s)": [2.4], "Cl3–Rh(s)": [2.4], "H4–Rh(s)": [1.91, 1.93]}, "own_bonds_Å": {"Rh1–Cl2": 2.33, "Rh1–Cl3": 2.33, "Rh1–H4": 1.81}, "bader_charge_e": -0.55, "bader_charges_e": {"Rh1": 0.32, "Cl2": -0.38, "Cl3": -0.39, "H4": -0.1}, "work_function_eV": {"clean": 5.43, "with_it": 5.31}, "d_band_centre_of_the_bonded_atoms_when_clean_eV": -1.77, "largest_move_of_a_slab_atom_Å": 0.09, "wavenumbers_cm-1": "53 61 68 82 167 190 203 244 267 473 558 951", "poses_and_their_eV_above_it_on_the_structures_mesh": [["Rh to 3 Rh; Cl to 1 Rh (×2); H to 2 Rh", 0.0], ["Rh to 3 Rh; Cl to 1 Rh (×2); H to 1 Rh", 0.13], ["Rh to 3 Rh; Cl to 1 Rh; H to 1 Rh", 0.37]], "structure_Å": "Rh1 0.00 0.00 2.12; Cl2 1.64 -1.64 2.34; Cl3 -0.58 2.24 2.36; H4 -1.38 -0.83 1.30; Rh(s) -0.29 -1.76 0.03; Rh(s) -1.65 0.59 0.02; Rh(s) 1.12 0.62 -0.03; Rh(s) 2.43 -1.75 0.09; Rh(s) -0.28 2.94 0.08"}, "run_times": ["a search for a fragment's poses with the learned potential PET-MAD (68 atoms): 391 s on 16 vCPUs (Intel Xeon).", "relaxations with a learned potential, and not DFT (68 atoms): 22 s on one shared H100.", "rev-vdW-DF2 relaxation of a slab, 6 runs (64 to 68 atoms): 27 to 242 s each on 16 vCPUs (AMD EPYC, Intel Xeon).", "rev-vdW-DF2 single point on a slab, with a search for lower electronic states, 3 runs (64 to 68 atoms): 18 to 273 s each on 16 vCPUs (AMD EPYC).", "r²SCAN+rVV10 single point on a slab, with a search for lower electronic states, 2 runs (64 to 68 atoms): 101 to 143 s each on 16 vCPUs (AMD EPYC).", "optB88-vdW single point on a slab, with a search for lower electronic states, 2 runs (64 to 68 atoms): 40 to 91 s each on 16 vCPUs (AMD EPYC, Intel Xeon).", "RPBE single point on a slab, with a search for lower electronic states, 2 runs (64 to 68 atoms): 29 to 52 s each on 16 vCPUs (AMD EPYC).", "rev-vdW-DF2 force constants of an adsorbate by finite differences in the DFT code (68 atoms): 1,274 s on 16 vCPUs (Intel Xeon)."]}